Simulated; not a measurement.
{"formula": "NiSi64", "space_group": "P-43m", "property": "band gap under pressure", "method": {"name": "r²SCAN, from cells of slightly less and more volume with the shape and atoms relaxed, at 0 K", "program": "dft", "known_error": "In our tests of r²SCAN on nine mostly stiff crystals without moments, the gap's dE/d ln V was on average 1.0 eV from the measured one and its dE/dP 7 meV per GPa, though a soft crystal's error per GPa can be many times that."}, "notes": ["The remaining notes are on the crystal's structure and ground state.", "In an intermetallic compound, boride, carbide or silicide of a transition metal, the gap in r²SCAN can be too wide as well as too narrow."], "caution": "Some of these results are doubtful; see the notes after them.", "structure": {"cell": {"a": 10.888}, "sites": [["Ni", "1a", 0, 0, 0], ["Si", "4e", 0.1268, 0.1268, 0.1268], ["Si", "4e", 0.2513, 0.2513, 0.2513], ["Si", "4e", 0.625, 0.625, 0.625], ["Si", "4e", 0.7499, 0.7499, 0.7499], ["Si", "6f", 0.2493, 0, 0], ["Si", "6g", 0.2501, 0.5, 0.5], ["Si", "12h", 0.2496, 0.5, 0], ["Si", "12i", 0.125, 0.125, 0.6256], ["Si", "12i", 0.3753, 0.3753, 0.1247]], "relaxed_in": "r²SCAN", "starting_structure": "a calculated one from the Open Quantum Materials Database"}, "values": {"gap_slope_with_pressure_meV_per_GPa": -6.7, "gap_slope_with_log_volume_eV": 0.65, "least_direct_gap_slope_with_log_volume_eV": null, "hydrostatic_bulk_modulus_GPa": 98.0}, "ground_state": {"method": "r²SCAN", "program": "dft", "energy_above_hull_meV_per_atom": 30, "band_gap_eV": 0.54, "magnetic_order": "none"}, "notes_on_the_results": {"notes": ["With 2% less and more volume (steps of 0.02 in ln V), and the shape and atoms relaxed, the pressure changes by +2.04 and −1.88 GPa, which is a bulk modulus of 98.0 GPa.", "The r²SCAN gap changes by −15 meV when squeezed and by +11 meV when stretched, so dE/d ln V is 0.65 eV and dE/dP is −6.7 meV per GPa.", "The least direct gap is given no slope, since the cell folds the bands of a smaller one.", "Its elastic constants didn't settle whether the structure is mechanically stable, and these results are for it with its symmetry kept.", "A slope of under 1 eV in the volume is within the method's error, so even its sign is unsure."]}, "run_times": {"this_property": ["r²SCAN relaxation in a fixed cell, 3 runs (65 atoms, 32 k-points): from 21 s (1 step) to 30 s (3 steps) on 16 vCPUs (AMD EPYC), summing to 80 s.", "r²SCAN single point with band energies, 3 runs (65 atoms, 3×3×3 k-mesh, bands at 20 k-points): 26 to 35 s each on 16 vCPUs (AMD EPYC), summing to 93 s.", "Together these used 46 vCPU-minutes."]}}